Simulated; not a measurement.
{"formula": "LiSrSbS3", "space_group": "P2_1/c", "property": "refractive index and optical absorption", "method": {"name": "r²SCAN by independent particles, moved to HSE06's gap, without excitons, local fields, phonons or spin–orbit coupling", "program": "dft", "known_error": "In our tests on 54 crystals with direct gaps over 1.2 eV, it missed the refractive index measured below the gap by 3% on average, while Abbe numbers were about a quarter too high, and absorption near the edge was often only half the measured."}, "notes": ["Local fields, which are strong in a molecule or a molecular ion, would lower the index most along its bonds, and can halve the birefringence. If p, d or f levels of Sb form a band edge, spin–orbit coupling mixes them, which can brighten a weak or forbidden transition, though not one that parity forbids, and can shrink the spread between polarisations.", "The onsets share the error of HSE06's gap. In our tests on 150 semiconductors to which it gave 1 to 4 eV, HSE06 missed the measured gap by 0.3 eV on average, and was up to about 1 eV too narrow in ionic ones.", "Coordinates of k are in the reciprocal axes of the conventional cell.", "The remaining notes are on the crystal's structure and ground state.", "The gap in r²SCAN is typically 20 to 30% too narrow, by our tests."], "structure": {"cell": {"a": 5.999, "b": 12.4, "c": 7.974, "beta": 90.68}, "sites": [["Li", "4e", 0.2605, 0.2297, 0.1444], ["Sr", "4e", 0.2554, 0.5758, 0.1523], ["Sb", "4e", 0.2311, 0.5929, 0.6505], ["S", "4e", 0.1694, 0.1228, 0.8617], ["S", "4e", 0.2409, 0.0658, 0.3442], ["S", "4e", 0.3194, 0.7292, 0.8663]], "relaxed_in": "r²SCAN", "starting_structure": "a measured one from the Crystallography Open Database"}, "values": {"refractive_index_at_long_wavelengths": 2.42, "electronic_permittivity": 5.87, "refractive_index_at_589_nm": 2.63, "refractive_index_at_589_nm_by_polarisation": {"at 33° from a": 2.5, "at 34° from c": 2.69, "along b": 2.71}, "birefringence_at_long_wavelengths": 0.169, "birefringence_at_589_nm": 0.213, "abbe_number": null, "onset_of_direct_absorption_at_1_per_μm_eV": 2.69, "onset_above_band_gap_eV": 0.21, "onset_of_direct_absorption_at_10_per_μm_eV": 3.12, "direct_absorption_at_589_nm_per_μm": 0, "efficiency_of_an_ideal_solar_cell_0.5_μm_thick_by_direct_absorption_percent": 8.6}, "ground_state": {"method": "r²SCAN", "program": "dft", "energy_above_hull_meV_per_atom": 1, "magnetic_order": "none"}, "notes_on_the_results": {"notes": ["Every transition is moved up by 0.42 eV, which makes the least direct gap 2.51 eV, as in HSE06. The band gap in HSE06 is 2.48 eV, and without phonons nothing is absorbed between the two.", "The transition across r²SCAN's least direct gap, at the zone-boundary point k = (0.5, 0, 0), is forbidden or nearly so: its Kane energy 2|p|²/m is under 0.01 eV. The first transition at that point whose mean Kane energy is 1 eV or more lies 0.11 eV higher.", "Some polarisation reaches 1 per μm at 2.62 eV, and at 2.97 eV all of them do, a spread of 0.35 eV. The first polarisation lies at 44° from c and the last along b, 90° apart.", "Up to 10 eV, the mean ε₂, smoothed, has peaks of 6.7 at 3.7 eV, 7.4 at 6.2 eV and 5.8 at 8.4 eV.", "The mean index rises by 0.2347 from 656 to 486 nm, for an Abbe number of 7.0, which doesn't count, since the crystal absorbs at or near those wavelengths.", "Sunlight (AM1.5G) offers 6.5 mA/cm² above the band gap of 2.48 eV, of which a film 500 nm thick on a mirror, with no reflection at its front, absorbs 4.3. With only the radiative loss of a perfect absorber with that gap, a film's efficiency would be 8.6%."]}, "run_times": {"this_property": ["HSE06 single point with band energies (24 atoms, 16 k-points, bands at 5 k-points): 41 s on 32 vCPUs (AMD EPYC).", "r²SCAN single point with independent-particle optics (24 atoms, 36 k-points, 128 empty bands): 54 min on 4 vCPUs (AMD EPYC).", "r²SCAN single point with independent-particle optics (24 atoms, 36 k-points, 1 k-point for the optics, 62 empty bands): 18 s on 16 vCPUs (AMD EPYC).", "Together these used 4.1 vCPU-hours."]}}